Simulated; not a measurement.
{"title": "A matched pair for the selective deposition of Ru: Ru(EtCp)₂, with BuSH as the inhibitor, on Ru(0001) and on hydroxylated SiC", "precursor": "Ru(EtCp)₂ [bis(ethylcyclopentadienyl)ruthenium]", "inhibitor": "BuSH [butanethiol]", "co-reactant": "H₂ [hydrogen]", "series": ["Selective deposition: Ru(EtCp)₂ [bis(ethylcyclopentadienyl)ruthenium], after BuSH [butanethiol], on two surfaces. The first is bare Ru(0001), and the second is each member in turn"], "method": "Plane-wave PAW DFT, on periodic slabs. Learned potentials quenched any glass and proposed the poses and paths, and r²SCAN+rVV10 refined the lowest, so it gives the structures, bond lengths and charges. The other functionals' energies are single points on those structures, with hybrids only where the slab has a gap. A lower pose or path may exist, and only a few sorts of first reaction were searched. On a layer those were up to three sorts at what is left of the surface, and one attack on the inhibitor.", "known_errors": "Such calculations failed our test of whether they predict a measured selectivity. A kinetic rule, which we fixed beforehand, turned their energies into a call of growth on one surface, on the other, or with no selectivity. It was right for 22 of 50 published cases (44%), where always saying “no selectivity” is right for 25. Of the 25 selective cases it got 6 and had 3 backwards, and it called 9 of the other 25 selective. Where all the functionals agreed it was right for 19 of 38. On 24 further cases it got 11, as does that same guess. This tests the slabs, the energies and that rule together, and says nothing of any one energy's accuracy. The simpler comparisons of rates that are given here weren't tested themselves, and neither they nor the methods' agreement should be read as a forecast of whether or where a film grows. Each surface is one small, ideal patch, which is taken to stay as it is. A rate is that of the most reactive site that was found, however scarce, so a face with few such sites can seem as reactive as one with many. Steps, grain boundaries, dirt, later reactions, the precursor's decomposition in the gas and the growth of nuclei are left out, so a ratio of first steps' rates isn't a film's selectivity. This method's transition states missed our check against measurements: r²SCAN+rVV10 put 18 of 19, mostly of small molecules on silicon and metals, lower against the gas than experiments do, and was off by 0.38 eV on average (76% of their mean size, or 3.7 decades in a rate at 250 °C), and rev-vdW-DF2 by 0.30 eV (59%). A second check judged r²SCAN+rVV10's mean errors by pass marks that we fixed beforehand. Its measurements are mostly of small molecules, and its desorptions mostly of weakly bound ones, near 200 K. The 55 free-energy barriers to desorption from metals were 22% off, mostly too high, which passes, but is no better than guessing one value for all (rev-vdW-DF2 was 30% off, mostly too low, and misses). Without Au and Ag r²SCAN+rVV10's error is 32%, which would miss. The 31 on bare oxides and graphite were 18% off, which passes (rev-vdW-DF2 was 29% off, and misses). The 20 prefactors of desorption were 1.5 decades off, mostly too high, which only just passes, but is no better than guessing one value for all. The 16 free-energy barriers to a first reaction on metals were 26% off, mostly too low, which misses (rev-vdW-DF2 was 26% off, mostly too low, and misses). The 14 free-energy barriers to a layer's decomposition on metals were 51% off, mostly too high, which misses, and is no better than guessing one value for all (rev-vdW-DF2 was 50% off, and misses). The worst was four times too high, in a perfect layer that left its fragments no free site, and 3 more layers gave no value. The 10 chances that a precursor reacts at a collision were 4.2 decades off, too high in 8, which misses, and is no better than guessing one value for all (rev-vdW-DF2 was 4.0 decades off, too high in 8, and misses). About half of those references are our estimates from the dose that saturates a face, whereas the calculation is for its best site. The 12 chances that H₂ or CH₄ reacts at a collision with a metal were 1.6 decades off, too high in 12, which passes (rev-vdW-DF2 was 1.0 decades off, too high in 10, and passes). The 43 full layers' densities were 27% off, which misses. On metals the outcome was right for 42 of 43 molecules that react on heating, and 18 of 27 that leave whole, which misses. Another 5 of its slowest cases hadn't ended. No rate was checked for a precursor of Mo, Ru or Hf, on a native oxide, or for any precursor on a layer.", "definitions": "Energies are electronic ones, in eV, with no zero-point term. A binding energy, a top and a reaction energy count from the surface and the molecule apart, and are negative where they lie lower. A reaction's top is its highest saddle, or what stands in for one, and its products may lie higher still. Its barrier is that top above the whole molecule's bound state, as it's given. No barrier was searched between that state and the gas or a path's start, so the desorption barrier is taken as the binding's size. A reaction's values are those of the site where its path was followed, and its product may lie lower at another. A table of the fastest reaction's rates takes each method's own fastest at each temperature. But on a layer each reaction's way in from the gas was followed too, and gives the top where it's the harder step. A layer's loss counts from the intact layer, with any co-reactant apart. It's that of one of the better-held molecules, so a weaker one may go sooner, and the last ones later. A method that has no value for it is given r²SCAN+rVV10's in the fates. Those and the uptakes are a freshly dosed layer's, before any co-reactant. A star marks what is bound to the surface, and ·H a molecule or ligand that has taken up a hydrogen.", "rates": {"about": "Rates are by transition-state theory, from each named method's energies on r²SCAN+rVV10's structures, with a value for each temperature. The spread is the range of the methods' logarithms. rev-vdW-DF2 and optB88-vdW are close kin, so their agreement shows little. Gases are ideal, with their translation, rigid rotation, symmetry number and spin. Calculated vibrations are r²SCAN+rVV10's harmonic ones, of the whole molecule and of the surface's light atoms that it engages. A small imaginary one counts as real, and any under 50 cm⁻¹ is raised to that. Estimated vibrations come from a rule of ours, which turns a gas's rigid motions into soft vibrations and is fitted to calculated ones, so their prefactors are only typical ones. On 919 calculated states, most of them outside that fit, it misses the free energy's thermal part by 12% on average (about 13-fold in a rate at 280 °C), and by far more with bulky ligands, so it's shifted to match a like calculated state where there is one. For a bulky precursor that is bonded or reacting on an insulator's layer, that shift instead comes from fits of ours to how tightly its structure is held, made on about 4,000 calculated states. With each face left out in turn, they miss those states' thermal part by 5% on average (about threefold in a rate at 250 °C). They're less sure in the most crowded states, and at a top that is no saddle. On a conductor's layer the same fits are used, and are less sure, since they were made on insulators. They're corrected there by half of their mean miss on the clean face, for that precursor or else for others. Every site is taken to cover 0.2 nm², to match the calculated one, to ignore its neighbours and to trap each molecule that strikes it while it's empty. Desorption follows from that by detailed balance. “At once” marks a constant over kT/h, about 10¹³ s⁻¹, where this theory fails and no spread is given. A reaction's rate is how fast an unreacted site is converted for good, if that were its only reaction. A product can fall back until its by-product leaves, or until a further step uses it up, which is assumed to take a second. Only the time that a site spends unreacted is counted, so a rate can exceed that step's. A layer's group that leaves as a molecule counts as lost only once it's in the gas. An H atom that splits off an arriving molecule on a metal is assumed not to return. The rate includes the wait for a molecule, so it can't exceed the collisions, and methods that all reach that limit may still differ on the barrier. Tunnelling, other conformers and a weakly bound molecule's free gliding are left out, so the spread isn't the whole error. These are single steps on an ideal face, and not rates of growth.", "celsius": [150, 250, 350], "pressures_Pa": {"precursor": 10, "inhibitor": 100, "co-reactant": 100}}, "surfaces": {"Ru(0001)": {"is": "bare Ru(0001)", "work_function_eV": {"r²SCAN+rVV10": 5.15}}, "hydroxylated SiC": {"is": "4H-SiC(0001), with one OH on each top Si atom", "note": "The full, ordered layer is an idealised ending. It ends on a hexagonally stacked bilayer, which is one of this polytype's two sorts of terrace.", "slab's_band_edges_from_the_vacuum_eV": {"r²SCAN+rVV10": {"highest_filled": -5.78, "lowest_empty": -3.0}, "HSE06-D3(BJ)": {"highest_filled": -6.28, "lowest_empty": -2.91}}}}, "precursor_on_the_clean_surfaces": {"Ru(0001)": {"cell": "1.01 nm², 64 atoms before the gas, 3×3 k-points and 510 eV", "doubts": ["Some of these results are doubtful; see the notes after them."], "whole_molecule": {"held_by": "3 bonds between its Ru and the face's Ru and 5 bonds between its C and the face's Ru", "shortest_distances_Å": {"its Ru to the face's Ru": 2.56, "its C to the face's Ru": 2.14}, "its_most_stretched_bond": "Ru–C, by 114%", "bader_charge_of_the_bound_molecule_e": -0.38, "binding_energy_eV": {"r²SCAN+rVV10": -3.15, "rev-vdW-DF2": -2.7, "optB88-vdW": -2.62, "spread": "0.53 eV (17%)"}, "vibrations": "calculated", "desorption": {"log10_prefactor_per_second_at_250_C": 18.1, "log10_rate_constant_per_second": {"r²SCAN+rVV10": [-20.3, -13.0, -8.0], "rev-vdW-DF2": [-15.0, -8.6, -4.3], "optB88-vdW": [-14.0, -7.9, -3.7], "spread": [6.3, 5.1, 4.3]}}}, "fastest_reaction_by_r²SCAN+rVV10_at_250_C": {"equation": "Ru(EtCp)₂ → C₁₄H₁₇Ru* + H*, by C–H scission", "doubts": ["Its top is the highest structure on the lowest way through all that DFT's search calculated, and may be no true saddle.", "Some of these results are doubtful; see the notes after them."], "sort": "scission of one of its C–H bonds", "lengths_at_its_top_Å": {"C–H, parting": 1.44}, "bader_charge_of_the_gas's_atoms_at_its_end_e": -0.59, "reaction_energy_eV": {"r²SCAN+rVV10": -3.94, "rev-vdW-DF2": -3.44, "optB88-vdW": -3.31, "spread": "0.63 eV (16%)"}, "vibrations": "calculated", "log10_prefactor_per_second_at_250_C": 13.0, "notes_on_the_results": {"doubts": ["An approximate top stands in for its transition state, so its rate is rough.", "On its path the molecule comes near its periodic image, so the values include that contact."]}}, "other_reactions": [{"equation": "Ru(EtCp)₂ → Ru(EtCp)* + EtCp*", "no_result": "DFT followed it, but its top, its product or its rate was unsound, so its values are left out. As calculated it wasn't clearly faster than those that are given, though it might be."}], "notes_on_the_results": {"doubts": ["The bound molecule comes within 2.3 Å of its periodic image, so its energy includes that contact.", "The bound molecule has a bond far longer than in the gas (Ru–C, by 114%), so it's only loosely called whole. Its binding, and the barriers that count from it, are those of a molecule that has already opened or partly come apart."]}}, "hydroxylated SiC": {"cell": "0.98 nm², 132 atoms before the gas, 1×1 k-points and 540 eV", "whole_molecule": {"held_by": "no bond or hydrogen bond, going by distances", "shortest_distances_Å": {"its H to the face's O": 2.32}, "bader_charge_of_the_bound_molecule_e": 0.02, "binding_energy_eV": {"r²SCAN+rVV10": -0.79, "rev-vdW-DF2": -0.7, "optB88-vdW": -1.03, "HSE06-D3(BJ)": -0.84, "ωB97M-V": -0.89, "spread": "0.33 eV (42%)"}, "vibrations": "calculated", "desorption": {"log10_prefactor_per_second_at_250_C": 17.5, "log10_rate_constant_per_second": {"r²SCAN+rVV10": [9.4, 10.9, 12.0], "rev-vdW-DF2": [10.5, 11.8, 12.7], "optB88-vdW": [6.6, 8.7, 10.1], "HSE06-D3(BJ)": [8.8, 10.5, 11.6], "ωB97M-V": [8.2, 10.0, 11.2], "spread": [3.9, 3.1, 2.6]}}}, "fastest_reaction_by_r²SCAN+rVV10_at_250_C": {"equation": "O–H* + Ru(EtCp)₂ → O–Ru(EtCp)* + EtCpH", "doubts": ["Some of these results are doubtful; see the notes after them."], "sort": "exchange of its EtCp with the face's O–H", "lengths_at_its_top_Å": {"O–H, parting": 2.34, "H–C, forming": 1.09, "Ru–O, forming": 2.43}, "reaction_energy_with_the_by_product_in_the_gas_eV": {"r²SCAN+rVV10": 1.5, "rev-vdW-DF2": 1.56, "optB88-vdW": 1.28, "HSE06-D3(BJ)": 1.53, "ωB97M-V": 1.46, "spread": "0.28 eV (19%)"}, "desorption_barrier_of_the_by_product_eV": "The products lie under 0.1 eV higher apart than where the path ended, which may be a strained state.", "vibrations": "calculated", "log10_prefactor_per_second_at_250_C": 11.5, "notes_on_the_results": {"doubts": ["A stretch of its way has no located saddle, and a higher one may lie there.", "One of its bonds parts where no saddle was located, so its saddle is that of another stage.", "On its path the molecule comes near its periodic image, so the values include that contact."]}}}}, "inhibitor_on_the_clean_surfaces": {"Ru(0001)": {"cell": "1.01 nm², 64 atoms before the gas, 3×3 k-points and 510 eV", "whole_molecule": {"held_by": "2 bonds between its S and the face's Ru", "shortest_distances_Å": {"its S to the face's Ru": 2.3}, "bader_charge_of_the_bound_molecule_e": -0.01, "binding_energy_eV": {"r²SCAN+rVV10": -2.08, "rev-vdW-DF2": -1.77, "optB88-vdW": -1.71, "spread": "0.37 eV (18%)"}, "vibrations": "calculated", "desorption": {"log10_prefactor_per_second_at_250_C": 18.3, "log10_rate_constant_per_second": {"r²SCAN+rVV10": [-5.8, -1.2, 1.9], "rev-vdW-DF2": [-2.1, 1.8, 4.5], "optB88-vdW": [-1.4, 2.4, 4.9], "spread": [4.4, 3.6, 3.0]}}}, "fastest_reaction_by_r²SCAN+rVV10_at_250_C": {"equation": "BuSH → SBu* + H*, by S–H scission", "sort": "scission of its S–H bond", "lengths_at_its_top_Å": {"S–H, parting": 1.4}, "bader_charge_of_the_gas's_atoms_at_its_end_e": -0.54, "reaction_energy_eV": {"r²SCAN+rVV10": -3.55, "rev-vdW-DF2": -3.14, "optB88-vdW": -3.02, "spread": "0.53 eV (15%)"}, "vibrations": "calculated", "log10_prefactor_per_second_at_250_C": 12.3}, "other_reactions": [{"equation": "BuSH → C₄H₉S* + H*, by C–H scission", "doubts": ["Some of these results are doubtful; see the notes after them."], "r²SCAN+rVV10": {"reaction_energy_eV": -2.51}, "notes_on_the_results": {"doubts": ["Its reaction energy is that of a lower form of the product, to which no way was calculated."]}}]}, "hydroxylated SiC": {"cell": "0.98 nm², 132 atoms before the gas, 1×1 k-points and 540 eV", "whole_molecule": {"held_by": "1 hydrogen bond between its H and the face's O and 1 hydrogen bond between its S and the face's H", "shortest_distances_Å": {"its H to the face's O": 2.25, "its S to the face's H": 2.65}, "bader_charge_of_the_bound_molecule_e": 0.02, "binding_energy_eV": {"r²SCAN+rVV10": -0.53, "rev-vdW-DF2": -0.45, "optB88-vdW": -0.64, "HSE06-D3(BJ)": -0.54, "ωB97M-V": -0.57, "spread": "0.19 eV (36%)"}, "vibrations": "calculated", "desorption": {"log10_rate_constant_per_second": {"r²SCAN+rVV10": [12.1, "at once", "at once"], "rev-vdW-DF2": ["at once", "at once", "at once"], "optB88-vdW": [10.8, 12.1, 12.9], "HSE06-D3(BJ)": [12.0, 13.0, "at once"], "ωB97M-V": [11.7, 12.8, "at once"]}}}, "fastest_reaction_by_r²SCAN+rVV10_at_250_C": {"equation": "OH* + BuSH → SBu* + H₂O", "doubts": ["Some of these results are doubtful; see the notes after them."], "sort": "condensation of its S–H with the face's O–H group", "lengths_at_its_top_Å": {"S–H, parting": 3.22, "Si–O, parting": 2.55, "H–O, forming": 0.98, "Si–S, forming": 2.26}, "reaction_energy_with_the_by_product_in_the_gas_eV": {"r²SCAN+rVV10": 0.86, "rev-vdW-DF2": 0.81, "optB88-vdW": 0.78, "HSE06-D3(BJ)": 0.64, "ωB97M-V": 0.84, "spread": "0.22 eV (26%)"}, "desorption_barrier_of_the_by_product_eV": {"r²SCAN+rVV10": 0.35, "rev-vdW-DF2": 0.28, "optB88-vdW": 0.34, "HSE06-D3(BJ)": 0.3, "ωB97M-V": 0.31, "spread": "0.07 eV (20%)"}, "vibrations": "calculated", "log10_prefactor_per_second_at_250_C": 10.5, "notes_on_the_results": {"doubts": ["A stretch of its way has no located saddle, and a higher one may lie there.", "One of its bonds parts where no saddle was located, so its saddle is that of another stage."]}}}}, "inhibitor_layers": {"Ru(0001)": {"form": "a layer of C₄H₉S from BuSH, held by S–Ru bonds (BuSH → C₄H₉S* + ½ H₂)", "molecules_in_the_cell": 9, "molecules_per_nm2": 5.7, "height_Å": 7.7, "bonds_to_the_face": {"S–Ru": {"for_each_molecule": 2.8, "mean_Å": 2.37}}, "share_of_the_face_hidden_from_above": 0.99, "widest_opening_from_above_Å": 0.2, "widest_opening_with_one_missing_Å": 2.3, "energy_of_adding_the_first_eV": {"r²SCAN+rVV10": -2.93, "rev-vdW-DF2": -2.64, "optB88-vdW": -2.6, "spread": "0.33 eV (11%)"}, "loss_by_heat": {"equation": "C₄H₉S* → C₄H₉* + S*", "doubts": ["Some of these results are doubtful; see the notes after them."], "reaction_energy_eV": {"r²SCAN+rVV10": 0.16, "rev-vdW-DF2": 0.11, "optB88-vdW": 0.09, "spread": "0.07 eV (44%)"}, "vibrations": "calculated and estimated", "log10_rate_of_crossing_its_top_per_molecule_per_second": {"r²SCAN+rVV10": [4.7, 6.3, 7.4], "rev-vdW-DF2": [5.4, 6.8, 7.8], "optB88-vdW": [5.0, 6.5, 7.6], "spread": [0.7, 0.5, 0.4]}, "notes_on_the_results": {"doubts": ["By r²SCAN+rVV10 at 250 °C its product mostly falls back, so its rate of crossing is an upper limit on its decomposing by this path.", "In C₄H₉S* → C₄H₉* + S* nothing was followed to the gas. Its products were reached by no joined path, and may still lie far above their lowest places. So the molecule may decompose nearly as fast as it crosses that top.", "Its reaction energy is that of a lower form of the product, to which no way was calculated.", "The layer is crowded, in that its weakest molecule gains 1.0 eV less than a lone one in r²SCAN+rVV10. Any one molecule's loss can relieve that, so a fast loss may only thin the layer.", "Some states of C₄H₉S* → C₄H₈ + SH* were found at another of the layer's molecules than its first path, so the atoms that are listed for those may be a bystander's."]}}, "loss_by_H₂": {"equation": "C₄H₉S* + H₂ → BuSH + H*", "doubts": ["Some of these results are doubtful; see the notes after them."], "note": "In r²SCAN+rVV10 its top is crossed far faster than this, and the rate is set by the escape of what leaves.", "reaction_energy_with_the_by_product_adsorbed_eV": {"r²SCAN+rVV10": 0.46, "rev-vdW-DF2": 0.58, "optB88-vdW": 0.65, "spread": "0.19 eV (41%)"}, "reaction_energy_with_the_by_product_in_the_gas_eV": {"r²SCAN+rVV10": 1.57, "rev-vdW-DF2": 1.49, "optB88-vdW": 1.74, "spread": "0.25 eV (16%)"}, "vibrations": "calculated", "log10_rate_per_molecule_per_second": {"r²SCAN+rVV10": [-9.5, -5.2, -2.9], "rev-vdW-DF2": [-7.8, -4.5, -2.4], "optB88-vdW": [-10.8, -6.9, -4.3], "spread": [3.0, 2.4, 1.9]}, "notes_on_the_results": {"doubts": ["Another proposed path, which might be lower, came to nothing in DFT.", "A stretch of its way has no located saddle, and a higher one may lie there.", "Its saddle is very loose, or another motion's.", "This is of H₂'s binding. No bound state of the whole molecule was found.", "The layer is crowded, in that its weakest molecule gains 1.0 eV less than a lone one in r²SCAN+rVV10. Any one molecule's loss can relieve that, so a fast loss may only thin the layer."]}}}, "hydroxylated SiC": {"no_layer": "No layer was built, since by r²SCAN+rVV10 the whole molecule leaves within a second even at 100 °C, and no reaction that was found would leave a lasting product within an hour at 1 kPa and up to 400 °C."}}, "precursor_on_a_full_layer": {"Ru(0001)": {"note": "These take the layer as given, though r²SCAN+rVV10 doesn't show it to stay at 150 or 250 or 350 °C.", "not_searched": ["The clean face's reaction Ru(EtCp)₂ → Ru(EtCp)* + EtCp* wasn't searched here."], "whole_molecule": {"held_by": "no bond or hydrogen bond, going by distances", "shortest_distances_Å": {"its H to an inhibitor's H": 2.16}, "height_of_its_Ru_above_the_undisturbed_layer's_highest_heavy_atom_Å": 3.6, "bader_charge_of_the_bound_molecule_e": 0.01, "binding_energy_eV": {"r²SCAN+rVV10": -0.57, "rev-vdW-DF2": -0.49, "optB88-vdW": -0.75, "spread": "0.26 eV (46%)"}, "vibrations": "estimated", "desorption": {"log10_rate_constant_per_second": {"r²SCAN+rVV10": [12.7, "at once", "at once"], "rev-vdW-DF2": ["at once", "at once", "at once"], "optB88-vdW": [10.7, 12.1, 13.1]}}}}}, "comparison": {"about": "These are calculated steps on ideal slabs, and no forecast of whether or where a film grows, even where the methods agree. A rule that we built on such steps called 22 of 50 published cases of selective deposition rightly (44%), where always saying “no selectivity” gets 25. What follows comes from the same states as the rates above. The precursor's uptake is how often an empty site gains it for at least a second. Where the bound molecule stays that long, every collision is assumed to count, less any that a calculated saddle before that state turns back. Otherwise it's the collisions times the chance of its likeliest reaction that leaves its central atom there. It has a range where a product can fall back or carry that atom off, or where the whole molecule, if it ignored its neighbours, would fill most sites but leaves within a second, as the further step that uses that state up takes a second or no time. Where r²SCAN+rVV10 has a by-product leave within that second, its calculated exit is the further step, and gives no range. By our own criterion the inhibitor stays where a lone molecule takes the layer's form within 100 s at 100 Pa, and then can't return to the gas within a second. A form that loses an H to a metal, or an acidic one to a bare metallic nitride's N or a metal's adsorbed O (whose hop to the metal is assumed), stays instead unless it's over 0.2 eV uphill in free energy, with that H adsorbed or gone as H₂ at 0.1 Pa, and always where we lack the H's energy. The layer is then taken to be complete, unless heat removes one of its molecules, or takes one over the top of a scission on a metal (other than a β hydrogen's), within a second, which may only thin it, and the precursor then has no rate. Nor has it where a form that wouldn't last crosses such a top, or loses one of two fragments other than H, sooner than it returns to the gas. Otherwise, where no form stays the surface is taken to be clean, though a few molecules may still break there, and where only another form does, whose layer wasn't calculated, the precursor has no rate. A layer is full by our own cut-off on what a further molecule gains, and a missing molecule's site is as it was before the inhibitor came. Further bonds, cross-links and reactions of a molecule's leftover ligands are left out, and only a few sorts of loss were searched. A form that has given off a by-product is assumed not to return, though on a hydroxylated oxide it might, by taking a neighbouring OH's proton.", "the_inhibitor's_fate": {"Ru(0001)": {"r²SCAN+rVV10": ["thins or decomposes", "thins or decomposes", "thins or decomposes"], "rev-vdW-DF2": ["thins or decomposes", "thins or decomposes", "thins or decomposes"], "optB88-vdW": ["thins or decomposes", "thins or decomposes", "thins or decomposes"]}, "hydroxylated SiC": {"r²SCAN+rVV10": ["reacts too slowly to stay", "reacts too slowly to stay", "reacts too slowly to stay"], "rev-vdW-DF2": ["reacts too slowly to stay", "reacts too slowly to stay", "reacts too slowly to stay"], "optB88-vdW": ["reacts too slowly to stay", "reacts too slowly to stay", "reacts too slowly to stay"], "HSE06-D3(BJ)": ["reacts too slowly to stay", "reacts too slowly to stay", "reacts too slowly to stay"], "ωB97M-V": ["reacts too slowly to stay", "reacts too slowly to stay", "reacts too slowly to stay"]}}, "log10_of_the_precursor's_uptake_on_Ru(0001)_over_that_on_hydroxylated SiC": {"without the inhibitor": {"r²SCAN+rVV10": [31.0, 26.3, 23.0], "rev-vdW-DF2": [32.0, 27.0, 23.7], "optB88-vdW": [26.8, 22.9, 20.2], "spread": [5.2, 4.1, 3.5]}}, "at_250_C": {"the inhibitor": "By r²SCAN+rVV10, on Ru(0001) the inhibitor thins or decomposes, and on hydroxylated SiC it reacts too slowly to stay. On Ru(0001) heat breaks up a better-held molecule of the layer in very roughly 10^-6 s (C₄H₉S* → C₄H₉* + S*, +0.2 eV), though its fragments may rejoin. What that leaves can differ from the calculated gap.", "without the inhibitor": "By r²SCAN+rVV10, on Ru(0001) the precursor binds by 3.2 eV and stays, and is assumed to be taken up at every collision, which is an upper limit, as any barrier on its way in is left out. On Ru(0001) its bound state already has a bond far longer than in the gas, and so is partly reacted. On hydroxylated SiC the precursor is taken up by reacting (O–H* + Ru(EtCp)₂ → O–Ru(EtCp)* + EtCpH), at under 10^-10 s⁻¹. On hydroxylated SiC part of that reaction's way has no calculated top, so the rate may be too high. Its calculated uptake is at least tenfold faster on Ru(0001) by all 3 methods."}}, "run_times": {"about": "Measured hours of all the calculations that this pair draws on, most of which other records share. A card is a GPU.", "programs": ["dft", "dft", "PET-MAD-S 1.6.0", "dft-python", "simple-dftd3 1.7"], "r²SCAN+rVV10": {"core_hours": 2522.25, "card_hours": 0.26}, "rev-vdW-DF2": {"core_hours": 218.18}, "optB88-vdW": {"core_hours": 266.59}, "HSE06-D3(BJ)": {"core_hours": 13.8}, "ωB97M-V": {"core_hours": 36.94, "card_hours": 0.01}, "searches, and other runs": {"core_hours": 851.79, "card_hours": 0.25}}}